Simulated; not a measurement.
{"formula": "MgPd6As2", "space_group": "C2/m", "property": "optical response and colour of a metal", "method": {"name": "r²SCAN", "program": "dft", "known_error": "In our tests on 21 metals, its reflectance near 633 nm missed the measured one by 4 percentage points in the median, but by 19 to 28 in copper, TiN and AuAl₂, and in an earlier test by 38 in VN."}, "notes": ["The spectrum is that of independent particles, without local fields or spin–orbit coupling. The free electrons' damping isn't calculated, but taken as 0.1 eV. The transitions between bands are smeared by 0.1 eV, and their lifetimes, which would smooth peaks and dips, are left out.", "A reflectance is a flat surface's at normal incidence, and the colour is that of its mirror reflection in daylight. They and ε are means over polarisations. The film is free-standing and has that mean ε, and the sunlight is AM1.5G. The sphere is far smaller than the wavelength, and a value for a range is a mean over photon energy.", "The lowest plasmon is taken as the first energy at which ε₁ rises through zero with an ε₂ under 2, or under 5 if that zero is sharp."], "structure": {"cell": {"a": 8.687, "b": 4.463, "c": 8.005, "beta": 116.27}, "sites": [["Mg", "2a", 0, 0, 0], ["Pd", "4i", 0.0353, 0, 0.6891], ["Pd", "4i", 0.3159, 0, 0.4127], ["Pd", "4i", 0.357, 0, 0.0645], ["As", "4i", 0.3305, 0, 0.7295]], "relaxed_in": "r²SCAN", "starting_structure": "a calculated one from the Alexandria database"}, "values": {"unscreened_plasma_energy_of_free_electrons_eV": 4.29, "least_unscreened_plasma_energy_over_polarisations_eV": 3.41, "polarisation_of_plasmon_and_onset": "in the direction in which the crystal conducts best", "lowest_plasmon_eV": null, "interband_onset_eV": null, "reflectance_percent": {"450 nm": 46, "550 nm": 49, "633 nm": 54, "650 nm": 56}, "permittivity_at_633_nm": {"ε1": -4.2, "ε2": 13}, "interband_ε2": {"0.5 eV": 81, "0.75 eV": 54, "1 eV": 42, "1.25 eV": 27, "1.5 eV": 18, "2 eV": 13, "3 eV": 11, "5 eV": 6.5}, "plasmonic_quality_−ε1/ε2_at_633_nm": 0.31, "colour_CIELAB": {"L*": 76, "a*": 4, "b*": 4, "C*": 5}, "sunlight_absorbed_by_an_opaque_piece_percent": 39, "daylight_through_a_10_nm_film_percent": 34, "width_of_hyperbolic_range_eV": 0.0, "absorption_of_a_small_sphere_in_water_um2_per_um3": {"400 to 700 nm": 21, "700 to 1350 nm": 5.5}, "mean_interband_ε2_from_800_to_2500_nm": 42}, "ground_state": {"method": "r²SCAN", "program": "dft", "energy_above_hull_meV_per_atom": 57, "magnetic_order": "none"}, "notes_on_the_results": {"notes": ["The free electrons' plasma energy is 4.29 eV (4.9 along b, 4.4 at 10° from a and 3.4 at 16° from c). The plasmon is given for light polarised in the direction in which the crystal conducts best. That polarisation's ε₁ first rises through zero at 2.50 eV, but with an ε₂ of 8.7 that is too damped to count as a plasmon. That polarisation has no plasmon up to 24 eV.", "For light polarised in the direction in which the crystal conducts best, the ε₂ of the transitions between bands is already over 1 at 0.3 eV, the lowest energy that is looked at, so no onset is given.", "At 633 nm, depending on the polarisation, the reflectance runs from 52 to 57%, a contrast of 5 points.", "The absorption of a small sphere of it in water has no strong, clear peak between 0.5 and 5 eV, but rises to 66 μm² per μm³ by 5 eV. The sphere's plasmon needs ε₁ near −3.5 and a small ε₂.", "From 4.82 eV to 7.98 eV, ε₁ is negative for one polarisation and positive for another, and that is the widest of several such stretches. But to count as hyperbolic it has to be larger in size than ε₂ in both, and no such range is 0.05 eV wide. Within that stretch it comes nearest at 5.24 eV, where ε is −1.2 + 5.9i at 18° from c and 1.1 + 5.9i along b."]}, "run_times": {"this_property": ["r²SCAN single point with independent-particle optics (9 atoms, 450 k-points, 149 bands, k·p interpolation between the k-points): 3.9 min on 4 vCPUs (AMD EPYC)."]}}